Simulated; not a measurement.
{"property": "hyperfine couplings of a paramagnetic defect, as ESR and ENDOR would see them", "host": "zinc-blende GaAs", "formula": "GaAs", "defect": "B on a site of Ga next to a vacancy of As", "symbol": "B_Ga–v_As", "charge": 0, "spin_S": "1/2", "method": "Every coupling is calculated by DFT, and not measured, in the plane-wave PAW program VASP 6.6.1 (a patched build), with the tensors as in Szász, Hornos, Marsman and Gali (Phys. Rev. B 88, 075202). Each is under its method's name: the screened hybrid HSE06; DD-PBE0, an unscreened hybrid with a share of 1/ε∞ = 0.086 of exact exchange (with ε∞ from r²SCAN in our DFT code); the meta-GGA r²SCAN; or the GGA PBEsol. With less exact exchange a trapped carrier tends to spread further. The cell has 216 sites, on r²SCAN's lattice from our DFT code, with one mean-value k-point, a cutoff of 400 eV and the PAW files As_GW, B and Ga_GW. The starting structure and the spin came from an earlier search over sites, shapes and spins, in r²SCAN and HSE06 in our DFT code. HSE06 relaxed it at that spin, aiming at forces under 0.05 eV/Å. Each method was then made self-consistent at that one structure and spin, from HSE06's orbitals. To show the one k-point's error, which is probably smaller in the hybrids, PBEsol was also run on a 2×2×2 Monkhorst–Pack mesh. The contact term includes VASP's perturbative term for the core's polarisation at B, which VASP finds with a GGA's potential in every method. It leaves out the frozen core's polarisation at As and Ga. No quadrupole coupling is given for Ga, as the field gradient there depends too much on the PAW file or on spin–orbit coupling. The calculation is scalar-relativistic, with no spin–orbit coupling, and so has no g shift and no orbital term. It has no vibrations either. Nuclear spins, moments and abundances are from EasySpin's table, after Stone (IAEA INDC(NDS)-0658 and 0650).", "lab_check": "For nuclei other than transition-metal guests' own, the method passed its check against 73 measured couplings of 45 centres: HSE06's median error in a coupling's size was 7%, with 65 within 30%. DD-PBE0's was 7%, r²SCAN's 10% and PBEsol's 19%. HSE06's median error in 16 measured quadrupole couplings' sizes was 8%, and 58 of 71 centres had the point group of their source's model. Signs weren't checked, and many of the measured values were read from abstracts or from others' tables. Another 8 measured centres have no finished calculation.", "known_error": "In tests in HSE06 on a few centres, the largest coupling of the atom with the most spin changed by up to 7% in a cell twice as large (5 centres, in SiC, AlN, Si₃N₄ and HfO₂), by up to 3% with a higher cutoff and finer grids (9 centres), and by under 1% when relaxed further (10). In the first two of those tests, weaker couplings changed by up to 11% and 6%. All of those were at the Γ point. For five more centres in smaller cells of InGaZnO₄, In₂O₃ and ZnO, three of them at a mean-value point, the higher cutoff and finer grids changed none by over 4%. In narrower gaps the spin reaches further, and the errors are larger: for Se⁺ in Si, in PBEsol, 512 sites on a mesh changed the nearest Si's coupling by about 20%, and a weaker one by over a factor of two. Each PAW file was tested on a few small radicals or free ions, against all-electron X2C in PySCF in the same functional, with the coupling's operator by our own code. Each isotope below has VASP's error in a for the worst test with s-like spin, and for the worst with pure p or d spin, whose a comes from polarisation alone, where there was such a test. Those errors are percentages of the all-electron HSE06 value, and a positive one lies on the side away from zero. With p or d spin, much of r²SCAN's and PBEsol's difference from HSE06 in a is this error in the core's treatment, so b and the atoms' spins compare the functionals more fairly. The field gradients weren't tested in that way. Quadrupole couplings of B, Zn, Ga, Ge and In may be somewhat off. Searching 61 defects again, with three times the random moves, found a lower state at 7 of their 183 stable charges (4%).", "definitions": "Couplings are for H = S·A·I, with the state's whole spin S, and include the sign of the isotope's magnetic moment. The isotropic part a is the contact term. The axial part b is half of the dipolar principal value of largest size, so an axial tensor has a + 2b along its axis and a − b across it. At g = 2, 28.0 MHz splits a line by 1 mT. Vzz is the electric field gradient's principal value of largest size, and η is |Vxx − Vyy|/|Vzz|. In the methods other than HSE06, b and Vzz are from the principal values whose axes lie nearest to HSE06's. An atom's spin is the net spin, in electrons, of all the space that is nearer to it than to any other atom, so a vacancy's is shared among its neighbours. The parts by angular momentum are those within its PAW sphere, which misses much of a diffuse orbital and can take in some of a neighbour's. Places are in Å from the defect's middle. They and the axes are in the Cartesian frame of the primitive cell below. A small v is a vacancy.", "notes": ["In the search this charge was never the lowest, at any Fermi level in the gap, so it would be seen only out of equilibrium, as after light or irradiation."], "structure_in_HSE06": {"in_words": "One B lies 0.46 Å from a 4-fold site of Ga, with 3 As at 2.06 to 2.07 Å. A 4-fold site of As is empty, 2.92 Å from the B. Of the host's other atoms, these have drawn together: Ga–Ga from 4.01 to 2.86 Å.", "atoms_as_element_x_y_z_spin": ["B 0.84 -0.84 0.84 0.61", "Ga 0.15 2.21 -1.88 0.01", "Ga -1.88 2.21 0.15 0.01", "As 1.88 -1.88 -0.61 0.00", "As -0.61 -1.88 1.88 0.00", "As 1.87 0.62 1.87 0.00", "Ga -2.49 -0.76 -2.49 0.01"]}, "spin_on_all_atoms_by_element": {"HSE06": {"As": 0.13, "B": 0.61, "Ga": 0.26}, "DD-PBE0": {"As": 0.16, "B": 0.56, "Ga": 0.28}, "r²SCAN": {"As": 0.12, "B": 0.61, "Ga": 0.27}, "PBEsol": {"As": 0.21, "B": 0.48, "Ga": 0.31}, "PBEsol on the mesh": {"As": 0.22, "B": 0.44, "Ga": 0.34}}, "isotopes": {"¹¹B": {"I": "3/2", "γ/2π_MHz/T": 13.663, "Q_barn": 0.04059, "natural_abundance_percent": 80.1, "tests_on_radicals": {"with s-like spin": {"all_electron_a_in_HSE06_MHz": 375, "VASP's_error_percent": {"HSE06": 1, "r²SCAN": 2, "PBEsol": 4}}, "with pure p spin": {"all_electron_a_in_HSE06_MHz": -22.0, "VASP's_error_percent": {"HSE06": 99, "r²SCAN": -81, "PBEsol": 5}}, "VASP's_error_in_b_in_HSE06_percent": 2}}, "⁶⁹Ga": {"I": "3/2", "γ/2π_MHz/T": 10.248, "Q_barn": 0.171, "natural_abundance_percent": 60.108, "tests_on_radicals": {"with s-like spin": {"all_electron_a_in_HSE06_MHz": 1783, "VASP's_error_percent": {"HSE06": 1, "r²SCAN": -4, "PBEsol": 1}}, "with pure p spin": {"all_electron_a_in_HSE06_MHz": -310, "VASP's_error_percent": {"HSE06": 6, "r²SCAN": 39, "PBEsol": 2}}, "VASP's_error_in_b_in_HSE06_percent": 3}}, "⁷⁵As": {"I": "3/2", "γ/2π_MHz/T": 7.315, "Q_barn": 0.314, "natural_abundance_percent": 100.0, "tests_on_radicals": {"with s-like spin": {"all_electron_a_in_HSE06_MHz": 1127, "VASP's_error_percent": {"HSE06": 2, "r²SCAN": -3, "PBEsol": 3}}, "with pure p spin": {"all_electron_a_in_HSE06_MHz": -25.0, "VASP's_error_percent": {"HSE06": 43, "r²SCAN": 218, "PBEsol": -30}}, "VASP's_error_in_b_in_HSE06_percent": 1}}}, "about_the_shells": "No symmetry was imposed on the runs. The approximate point group has those of the crystal's operations that keep the nearby atoms within 0.07 Å (0.2 Å in a flexible network, if its bonds match), and the main spins and their couplings within 15%, in HSE06 or on a mesh if one was run. Spins and tensors are averaged over it, since the supercell and its k-point often have less symmetry than the defect. Where they split like nuclei by more than that, the group found is too low. A shell is the nuclei of one element that lie about as far from the defect's middle and whose principal values match within about 5% of the largest, by symmetry or by chance. Its values are their mean, and its place, neighbours and axis are those of one of them. Only the defect's own atoms, those with the most spin and the most strongly coupled are given, and none that lies nearly as close to the defect's image in the next cell. The values are for one frozen structure, whose spin can be gathered on fewer atoms than ESR finds. A real centre that hops or tunnels between like distortions shows their average, and one on another of the host's sites may differ.", "approximate_point_group": "Cs", "shells": [{"nucleus": "¹¹B", "count": 1, "role": "the defect's own and the one with the most spin in HSE06", "place_Å": "0.84 -0.84 0.84", "neighbours": "3 As at 2.06 to 2.07 Å", "spin_on_each_atom": {"HSE06": 0.612, "DD-PBE0": 0.555, "r²SCAN": 0.612, "PBEsol": 0.478, "PBEsol on the mesh": 0.44}, "spin_in_its_sphere_in_HSE06": {"s": 0.035, "p": 0.25}, "isotropic_a_MHz": {"HSE06": 122, "DD-PBE0": 103, "r²SCAN": 168, "PBEsol": 81.6, "PBEsol on the mesh": 80.4}, "core's_part_of_a_in_HSE06_MHz": -43.3, "axial_b_MHz": {"HSE06": 31.1, "DD-PBE0": 28.9, "r²SCAN": 32.3, "PBEsol": 24.3, "PBEsol on the mesh": 22.5}, "principal_values_in_HSE06_MHz": [185, 91.4, 91.4], "axis_of_b_in_HSE06": "0.58 -0.57 0.58", "quadrupole_coupling_eQVzz/h_MHz": {"HSE06": 0.26, "DD-PBE0": 0.4, "r²SCAN": 0.15, "PBEsol": 0.62, "PBEsol on the mesh": 0.65}, "η_in_HSE06": 0.08}, {"nucleus": "⁶⁹Ga", "count": 3, "place_Å": "3.40 -3.40 0.60", "from_the_nearest_atom_with_the_most_spin_Å": 3.63, "neighbours": "4 As at 2.45 to 2.47 Å", "spin_on_each_atom": {"HSE06": 0.041, "DD-PBE0": 0.039, "r²SCAN": 0.04, "PBEsol": 0.037, "PBEsol on the mesh": 0.035}, "spin_in_its_sphere_in_HSE06": {"s": 0.021, "p": 0.016, "d": 0.003}, "isotropic_a_MHz": {"HSE06": 324, "DD-PBE0": 330, "r²SCAN": 328, "PBEsol": 328, "PBEsol on the mesh": 276}, "axial_b_MHz": {"HSE06": 8.13, "DD-PBE0": 7.12, "r²SCAN": 8.47, "PBEsol": 5.99, "PBEsol on the mesh": 6.1}, "principal_values_in_HSE06_MHz": [341, 318, 315], "axis_of_b_in_HSE06": "0.46 -0.44 0.77"}, {"nucleus": "⁷⁵As", "count": 2, "place_Å": "4.82 -4.82 -0.83", "from_the_nearest_atom_with_the_most_spin_Å": 5.87, "neighbours": "4 Ga at 2.45 to 2.46 Å", "spin_on_each_atom": {"HSE06": 0.02, "DD-PBE0": 0.02, "r²SCAN": 0.021, "PBEsol": 0.02, "PBEsol on the mesh": 0.02}, "spin_in_its_sphere_in_HSE06": {"s": 0.004, "p": 0.008}, "isotropic_a_MHz": {"HSE06": 80.9, "DD-PBE0": 88.3, "r²SCAN": 84.1, "PBEsol": 98.9, "PBEsol on the mesh": 86.0}, "axial_b_MHz": {"HSE06": 5.97, "DD-PBE0": 5.96, "r²SCAN": 6.24, "PBEsol": 5.57, "PBEsol on the mesh": 5.79}, "principal_values_in_HSE06_MHz": [92.8, 75.5, 74.3], "axis_of_b_in_HSE06": "-0.56 0.55 0.61", "quadrupole_coupling_eQVzz/h_MHz": {"PBEsol": 11.9, "PBEsol on the mesh": 8.24}, "η_in_HSE06": 0.15}, {"nucleus": "⁷⁵As", "count": 1, "place_Å": "4.82 0.84 4.82", "from_the_nearest_atom_with_the_most_spin_Å": 5.87, "neighbours": "4 Ga at 2.45 to 2.46 Å", "spin_on_each_atom": {"HSE06": 0.02, "DD-PBE0": 0.021, "r²SCAN": 0.021, "PBEsol": 0.021, "PBEsol on the mesh": 0.02}, "spin_in_its_sphere_in_HSE06": {"s": 0.003, "p": 0.009}, "isotropic_a_MHz": {"HSE06": 73.9, "DD-PBE0": 79.5, "r²SCAN": 76.7, "PBEsol": 87.8, "PBEsol on the mesh": 72.3}, "axial_b_MHz": {"HSE06": 6.3, "DD-PBE0": 6.37, "r²SCAN": 6.57, "PBEsol": 6.07, "PBEsol on the mesh": 5.91}, "principal_values_in_HSE06_MHz": [86.5, 68.0, 67.1], "axis_of_b_in_HSE06": "0.57 0.59 0.57", "quadrupole_coupling_eQVzz/h_MHz": {"DD-PBE0": 10.4, "r²SCAN": 9.69, "PBEsol": 11.5, "PBEsol on the mesh": 9.08}, "η_in_HSE06": 0.1}, {"nucleus": "⁶⁹Ga", "count": 2, "place_Å": "-2.13 -3.36 0.58", "from_the_nearest_atom_with_the_most_spin_Å": 3.9, "neighbours": "4 As at 2.44 to 2.49 Å", "spin_on_each_atom": {"HSE06": 0.007, "DD-PBE0": 0.007, "r²SCAN": 0.008, "PBEsol": 0.008, "PBEsol on the mesh": 0.007}, "spin_in_its_sphere_in_HSE06": {"s": 0.004, "p": 0.003}, "isotropic_a_MHz": {"HSE06": 57.6, "DD-PBE0": 63.0, "r²SCAN": 62.7, "PBEsol": 68.7, "PBEsol on the mesh": 57.3}, "axial_b_MHz": {"HSE06": 1.45, "DD-PBE0": 1.36, "r²SCAN": 1.59, "PBEsol": 1.24, "PBEsol on the mesh": 1.16}, "principal_values_in_HSE06_MHz": [60.5, 56.5, 55.8], "axis_of_b_in_HSE06": "0.18 0.89 0.42"}, {"nucleus": "⁶⁹Ga", "count": 2, "caution": "Some of these results are doubtful; see the notes after them.", "place_Å": "-1.88 2.21 0.15", "from_the_nearest_atom_with_the_most_spin_Å": 4.15, "neighbours": "3 As at 2.50 to 2.62 Å and 1 Ga at 2.86 Å", "spin_on_each_atom": {"HSE06": 0.011, "DD-PBE0": 0.012, "r²SCAN": 0.01, "PBEsol": 0.013, "PBEsol on the mesh": 0.024}, "spin_in_its_sphere_in_HSE06": {"s": 0.003, "p": 0.001, "d": 0.002}, "isotropic_a_MHz": {"HSE06": 55.0, "DD-PBE0": 54.2, "r²SCAN": 58.9, "PBEsol": 52.2, "PBEsol on the mesh": 182}, "axial_b_MHz": {"HSE06": 1.43, "DD-PBE0": 1.26, "r²SCAN": 1.79, "PBEsol": 1.19, "PBEsol on the mesh": 1.3}, "principal_values_in_HSE06_MHz": [57.9, 54.4, 52.8], "axis_of_b_in_HSE06": "-0.43 -0.26 0.87", "notes_on_the_results": {"caution": ["Between the one k-point and the mesh, PBEsol differs by over a third in this shell's largest hyperfine coupling, so every method is rough there."]}}, {"nucleus": "⁶⁹Ga", "count": 2, "place_Å": "0.57 2.18 3.32", "from_the_nearest_atom_with_the_most_spin_Å": 3.92, "neighbours": "4 As at 2.45 to 2.49 Å", "spin_on_each_atom": {"HSE06": 0.006, "DD-PBE0": 0.006, "r²SCAN": 0.006, "PBEsol": 0.006, "PBEsol on the mesh": 0.006}, "spin_in_its_sphere_in_HSE06": {"s": 0.003, "p": 0.003}, "isotropic_a_MHz": {"HSE06": 48.9, "DD-PBE0": 53.9, "r²SCAN": 52.7, "PBEsol": 58.8, "PBEsol on the mesh": 47.0}, "axial_b_MHz": {"HSE06": 1.25, "DD-PBE0": 1.18, "r²SCAN": 1.39, "PBEsol": 1.07, "PBEsol on the mesh": 0.93}, "principal_values_in_HSE06_MHz": [51.4, 48.0, 47.4], "axis_of_b_in_HSE06": "-0.46 0.19 0.87"}, {"nucleus": "⁷⁵As", "count": 2, "place_Å": "-3.63 3.68 -0.87", "from_the_nearest_atom_with_the_most_spin_Å": 6.59, "neighbours": "4 Ga at 2.44 to 2.50 Å", "spin_on_each_atom": {"HSE06": 0.006, "DD-PBE0": 0.006, "r²SCAN": 0.007, "PBEsol": 0.007, "PBEsol on the mesh": 0.01}, "spin_in_its_sphere_in_HSE06": {"s": 0.002, "p": 0.002}, "isotropic_a_MHz": {"PBEsol": 65.1, "PBEsol on the mesh": 51.2}, "axial_b_MHz": {"HSE06": 1.66, "DD-PBE0": 1.48, "r²SCAN": 1.8, "PBEsol": 1.39, "PBEsol on the mesh": 2.63}, "principal_values_in_HSE06_MHz": [49.4, 44.7, 44.2], "axis_of_b_in_HSE06": "0.57 -0.55 0.62", "quadrupole_coupling_eQVzz/h_MHz": {"HSE06": -22.9, "DD-PBE0": -23.1, "r²SCAN": -23.7, "PBEsol": -22.3, "PBEsol on the mesh": -25.0}, "η_in_HSE06": 0.59}], "agreement_between_methods": {"about": "Each is against HSE06. The overlap is 1 − Σ|s − s′|/Σ(|s| + |s′|) over all atoms, and is 1 where their spins are the same. The counts and the mean are over the shells above that have a principal value of 5 MHz or more in HSE06, and the mean is of the changes' sizes, in the principal value whose axis lies nearest to that of HSE06's largest.", "DD-PBE0": {"overlap_of_the_atoms'_spins": 0.94, "shells_with_the_same_sign_of_a": "8 of 8", "same_strongest_shell": true, "mean_change_in_the_largest_principal_value_percent": 8}, "r²SCAN": {"overlap_of_the_atoms'_spins": 0.97, "shells_with_the_same_sign_of_a": "8 of 8", "same_strongest_shell": true, "mean_change_in_the_largest_principal_value_percent": 8}, "PBEsol": {"overlap_of_the_atoms'_spins": 0.86, "shells_with_the_same_sign_of_a": "8 of 8", "same_strongest_shell": true, "mean_change_in_the_largest_principal_value_percent": 18}}, "host_crystal": {"space_group": "F-43m", "primitive_cell_Å": ["2.8340 -2.8341 0.0000", "-2.8340 0.0000 -2.8340", "2.8340 2.8341 0.0000"], "supercell_matrix": [[3, 6, 3], [3, 0, 3], [3, 0, -3]], "nearest_image_Å": 17}, "run_times": ["a rough start in PBEsol or PBEsol+U, an HSE06 relaxation, and the couplings in HSE06 and then in the three other methods, and in PBEsol on a mesh, in VASP (215 atoms): 7,270 s on 32 vCPUs (Intel Xeon)."]}